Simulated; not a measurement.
{"formula": "CrSeBr", "space_group": "P3m1", "property": "relaxed structure and formation energy", "method": {"name": "r²SCAN+rVV10", "program": "dft", "known_error": "On layered crystals in our tests, it missed measured formation enthalpies by 0.08 eV per atom and volumes by 1.9% on average. Its competing phases and elements may have used any of our builds. Put on one zero, their energies agreed within 0.13 meV per atom in nine of ten, but about one magnetic run in fifty ended in another state."}, "notes": ["A learned potential took the relaxation's first steps, and DFT finished it. No distortion of lower symmetry was looked for, except any that an order of spins or orbitals brings, so the crystal may be unstable against one.", "The hull is built from a list of measured and predicted phases of these elements, in the same method. Most of those were relaxed by a learned potential and then loosely by DFT, which in a few left the potential's cell as it was.", "In our tests the cohesive energies of 22 transition metals missed by 0.4 eV per atom on average, and a compound carries its elements' errors in proportion.", "Without a U, the gap in r²SCAN+rVV10 of a compound with moments on an open d shell can be several times too narrow.", "r²SCAN+rVV10 can choose the wrong magnetic order, or give one to a crystal that really has none."], "caution": "Some of these results are doubtful; see the notes after them.", "structure": {"cell": {"a": 3.606, "c": 6.159}, "sites": [["Cr", "1a", 0, 0, 0], ["Se", "1b", "1/3", "2/3", 0.2175], ["Br", "1c", "2/3", "1/3", 0.7431]], "relaxed_in": "r²SCAN+rVV10", "before_relaxation": {"source": "a calculated one from the Alexandria database", "space_group": "P3m1", "cell": {"a": 3.634, "c": 6.923}, "sites": [["Cr", "1a", 0, 0, 0], ["Se", "1b", "1/3", "2/3", 0.192], ["Br", "1c", "2/3", "1/3", 0.7684]]}}, "values": {"formation_energy_eV_per_atom": -0.951, "energy_above_hull_meV_per_atom": 0, "cohesive_energy_eV_per_atom": 3.59, "band_gap_eV": 1.39, "gap_is_direct": false, "least_direct_gap_eV": 1.64, "density_g_per_cm3": 5.05, "volume_Å3_per_atom": 23.12, "magnetic_order": "ferromagnetic", "kind_of_order_is_decided_in_this_method": true, "net_moment_μB_per_formula_unit": 3.0, "dimensions_of_bonding": 2, "is_polar": true, "nearest_neighbours_Å": {"Cr–Se": 2.48, "Cr–Br": 2.61}, "neighbours": {"Cr": "3 Se at 2.48 Å and 3 Br at 2.61 Å [CrSe₃Br₃ octahedron, angles 87 to 93°]", "Se": "3 Cr at 2.48 Å", "Br": "3 Cr at 2.61 Å"}, "shortest_distances_of_other_pairs_Å": {"Cr–Cr": 3.61}, "lowest_mixture_of_other_formulas": [{"formula": "Cr2Se3", "space_group": "R-3", "share_of_atoms": 0.556, "formation_energy_eV_per_atom": -0.834, "structure_is_from": "the Materials Project"}, {"formula": "CrBr3", "space_group": "R-3", "share_of_atoms": 0.444, "formation_energy_eV_per_atom": -1.077, "structure_is_from": "the Materials Project"}], "energy_above_that_mixture_meV_per_atom": -9}, "notes_on_the_results": {"notes": ["Through its 3 Se and 3 Br, Cr shares edges with 6 Cr.", "The strongest bonds, judged by their lengths, form layers, and the shortest contact between those is Se–Br at 3.85 Å.", "The formation energy is relative to antiferromagnetic bcc Cr, trigonal Se and solid Br₂.", "Another structure of this formula, one built by analogy with a form of CrSBr, in space group Pmmn, lies 9 meV per atom above the crystal.", "The relaxed crystal is itself among the listed phases, one from our own calculations.", "The gap depends on the magnetic order: on the k-points of the final runs in r²SCAN+rVV10, an order with opposed spins at +0.9 meV per Cr has a gap about 0.3 eV wider than the given order's.", "The band gap is indirect, from Γ to a point near k = (0.28, 0.28, 0). Both edges of the gap belong to the majority spin. The least direct gap within one spin lies at a point near k = (0.01, 0.25, 0.31). Here k is in the reciprocal axes of the conventional cell."]}, "run_times": {"relaxation_and_ground_state": ["The learned potential PET-OMat, first guess at the structure, which DFT may not use (3 atoms): 10 s on 4 vCPUs (Intel Xeon).", "r²SCAN+rVV10 single point, 13 runs: from 3 s (3 atoms, 196 k-points, light settings) to 22 s (12 atoms, 48 k-points, spin-polarised, light settings) on 4 vCPUs (Intel Xeon), summing to 2.4 min.", "r²SCAN+rVV10 single point, 2 runs (6 atoms, 432 k-points, spin-polarised, light settings): 8 to 9 s each on 16 vCPUs (AMD EPYC).", "r²SCAN+rVV10 relaxation, 2 runs (3 atoms, 196 k-points, spin-polarised): 12 s (2 steps) and 25 s (8 steps) on 4 vCPUs (Intel Xeon).", "r²SCAN+rVV10 relaxation, 2 runs (spin-polarised): 6 s (3 atoms, 600 k-points, 3 steps) and 8 s (6 atoms, 300 k-points, 5 steps) on 16 vCPUs (AMD EPYC).", "r²SCAN+rVV10 single point with band energies, 3 runs (3 atoms, 600 k-points, spin-polarised): from 16 s (bands at 118 k-points) to 19 s (bands at 46 k-points) on 4 vCPUs (Intel Xeon), summing to 52 s.", "Together these used 24 vCPU-minutes."]}}